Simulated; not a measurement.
{"formula": "Co4Ni15Ge", "space_group": "P4/mmm", "property": "electric field gradients and quadrupole couplings", "method": {"name": "r²SCAN", "program": "our DFT code", "known_error": "These runs use our DFT code's usual PAW data, as the ground state did."}, "notes": ["The gradients are for atoms at rest. Vzz is the tensor's principal value of largest size. A coupling is the size of eQVzz/h, for the isotope's tabulated quadrupole moment Q (Stone, IAEA, INDC(NDS)-0833, 2021). A site's number counts its element's sites in the structure's order.", "The gradients are those of the magnetic state, whose order, uneven filling of the orbitals or slight distortion can give a site a gradient or an asymmetry that the structure's symmetry forbids. Where it makes a site's atoms differ, the largest is given. An NQR line leaves out the hyperfine field of that order, which would split it.", "The remaining notes are on the crystal's structure and ground state.", "r²SCAN puts the magnetic metals Cr, Fe and Co too low in energy beside many of their compounds, so one that has been made can seem unstable, most of all where that element is among its competing phases.", "r²SCAN can give a metal moments that are too large, or that the real one lacks, and can choose the wrong order."], "caution": "Some of these results are doubtful; see the notes after them.", "structure": {"cell": {"a": 3.493, "c": 17.602}, "sites": [["Co", "2g", 0, 0, 0.2018], ["Co", "2g", 0, 0, 0.4014], ["Ni", "1c", 0.5, 0.5, 0], ["Ni", "2e", 0, 0.5, 0.5], ["Ni", "2h", 0.5, 0.5, 0.2014], ["Ni", "2h", 0.5, 0.5, 0.4001], ["Ni", "4i", 0, 0.5, 0.1023], ["Ni", "4i", 0, 0.5, 0.3014], ["Ge", "1a", 0, 0, 0]], "relaxed_in": "r²SCAN", "starting_structure": "a calculated one from the Alexandria database"}, "values": {"sites": {"Co1": {"Vzz_1e21_V_per_m2": -5.1, "asymmetry": 0.0, "Vzz_axis": "along c", "isotope": "59Co", "quadrupole_coupling_size_MHz": 51.8, "highest_NQR_line_MHz": 11.1}, "Co2": {"Vzz_1e21_V_per_m2": -0.63, "asymmetry": 0.0, "Vzz_axis": "along c", "isotope": "59Co", "quadrupole_coupling_size_MHz": 6.42, "highest_NQR_line_MHz": 1.38}, "Ni1": {"Vzz_1e21_V_per_m2": -3.33, "asymmetry": 0.0, "isotope": "61Ni", "quadrupole_coupling_size_MHz": 13.0, "highest_NQR_line_MHz": 6.52}, "Ni2": {"Vzz_1e21_V_per_m2": null}, "Ni3": {"Vzz_1e21_V_per_m2": -0.74, "asymmetry": 0.0, "isotope": "61Ni", "quadrupole_coupling_size_MHz": 2.88, "highest_NQR_line_MHz": 1.44}, "Ni4": {"Vzz_1e21_V_per_m2": 0.1, "asymmetry": 0.0, "isotope": "61Ni", "quadrupole_coupling_size_MHz": 0.396, "highest_NQR_line_MHz": 0.198}, "Ni5": {"Vzz_1e21_V_per_m2": -1.5, "asymmetry": 0.4, "isotope": "61Ni", "quadrupole_coupling_size_MHz": 5.88, "highest_NQR_line_MHz": 3.02}, "Ni6": {"Vzz_1e21_V_per_m2": -0.94, "asymmetry": 0.78, "isotope": "61Ni", "quadrupole_coupling_size_MHz": 3.66, "highest_NQR_line_MHz": 2.01}, "Ge": {"Vzz_1e21_V_per_m2": null}}}, "ground_state": {"method": "r²SCAN", "program": "our DFT code", "energy_above_hull_meV_per_atom": 30, "magnetic_order": "ferromagnetic", "kind_of_order_is_decided_in_this_method": false}, "notes_on_the_results": {"notes": ["In 10²¹ V/m², Vzz comes out as +0.1 (asymmetry 0.51) at Ni2 and +0.29 (asymmetry 0.00) at Ge. That isn't given as a value, since it changes much with the k-points.", "The gradient at Ni1, Ni3, Ni4, Ni5 and Ni6 is less sure than the known error says. In our repeats of gradients over 0.3 × 10²¹ V/m² that passed our other checks, our DFT code's and VASP's sizes differed by over a quarter at 17 of 48 sites of Ni, against 4% of the sites of most other elements.", "At Ni1, Ni3, Ni4, Ni5 and Ni6, a coarser mesh of k-points may change the gradient by up to a quarter, or by 0.04 × 10²¹ V/m² where it is small.", "The remaining notes are on the crystal's structure and ground state.", "The magnetic order is undecided, since the lowest states are too close to rank with confidence."]}, "run_times": {"this_property": ["Our DFT code, r²SCAN single point with electric field gradients (20 atoms, 900 k-points, spin-polarised): 2.9 min on 16 vCPUs (Intel Xeon).", "Our DFT code, r²SCAN single point with electric field gradients on a coarser k-mesh as a check (20 atoms, 392 k-points, spin-polarised): 9.2 min on 4 vCPUs (Intel Xeon).", "Together these used 83 vCPU-minutes."]}}